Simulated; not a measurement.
{"material": "amorphous SiO₂/largely crystalline HfO₂ with an oxide layer of 75% Ba and 25% Yb", "family": "dipole layers between amorphous silica and largely crystalline hafnia", "design": {"dopant": "Yb", "codopant": "Ba", "share": 75}, "added_cations_1e14_per_cm2": {"Ba": 5.44, "Yb": 1.81}, "method": "Learned potentials made this structure. NEP89 quenched the two films, and PET-MAD relaxed them, and then, with every mass set to 25 u, melted the middle of the stack at 5000 K, held it at 3200 K for 4.5 ps, cooled it to 1400 K in 9 ps and then to 100 K, and relaxed it. r²SCAN in VASP at 420 eV (PAW, Γ point, dipole correction) then relaxed it for up to 12 steps, towards 0.12 eV/Å. Atoms tagged 0 stayed where the potentials put them, and those tagged 2 moved as one body. A threshold shift is the vacuum step of a blank, which is the same stack with a layer of HfO₂, less this stack's. The learned potential is poor for open 4f shells, so it melted Lu in place of Yb, and only the DFT relaxation tells the two apart. There Yb is trivalent, with its 4f electrons held in the core, so their levels are left out of the gap. Our DFT code has no PAW file of Eu, Gd or Yb with 4f in the core, so VASP calculated these cells. The undoped ones are our DFT code's.", "check_against_measurements": "This method missed its check: for six elements, differences between mean shifts were 0.32 V off, where 0.25 was allowed and predicting no change gives 0.44. That supports a large change's direction, and not its size. The other quantities are unchecked. No measured shift was compared for Ba. No measured shift was compared for Yb.", "limits": "There is no silicon channel, gate metal or fixed charge, and the layer was put at the interface by hand. The potentials have no explicit long-range electrostatics. PET-MAD's energies favour large dipoles more than r²SCAN's do, so it probably exaggerates differences between layers. The slab's free faces can set its gap. The melt's height is fixed by an assumed volume for each oxide, which the added thickness mostly repeats.", "note": "This is one small glass. Its step scatters from glass to glass by 0.6 to 1.2 V, depending on the layer, so only the mean of many is a prediction. A state's shares are of its weight inside VASP's PAW spheres, and another division would give other shares.", "zero_of_the_shifts": "The blank only adds HfO₂ to HfO₂, which should shift nothing, yet its vacuum step lies 0.26 ± 0.05 V from that of the stack with no layer, for an unknown cause. So the zero of these shifts is unsure by about that much, and those from the blank were mostly more negative than the measured ones.", "threshold_shift_of_all_cells_V": {"mean": -1.179, "standard_error": 0.086, "cells": 127, "mean_from_the_stack_with_no_layer": -0.911}, "r2SCAN": {"vacuum_step_hafnia_less_silica_eV": -0.55, "slab_gap_eV": 4.209, "highest_filled_state_shares": {"Si": 0.0, "O": 0.95, "Hf": 0.05, "Ba": 0.0, "Yb": 0.0}, "lowest_empty_state_shares": {"Si": 0.15, "O": 0.42, "Hf": 0.25, "Ba": 0.12, "Yb": 0.05}, "threshold_shift_V": -1.234, "largest_force_left_eV_per_angstrom": 0.928, "dopants": {"Ba": {"effective_coordination_number": 4.97, "oxygen_bond_angstrom": 2.663, "share_of_its_oxygens_on_Si": 0.52, "share_of_its_oxygens_on_Hf": 0.56}, "Yb": {"effective_coordination_number": 5.65, "oxygen_bond_angstrom": 2.231, "share_of_its_oxygens_on_Si": 0.5, "share_of_its_oxygens_on_Hf": 0.58}}, "Si_O_Si_bridges": 42, "oxygens_on_one_Si": 12, "O_O_bonds": 0}, "structure_from_the_learned_potentials": {"cell_angstrom": [10.5, 10.5, 30.0], "elements": "Si Si Si O O Si O Si O O O O O Si O Si O Si O O O Si O O Si O O O O O Si Si Si O Si Si O Si O O O O Si O Si O O O O O Si Si O O O Si Si O O O Si O O Si O O O O O O O O O O Hf O Hf Hf Hf O O Hf O O O O O O Hf Hf O Hf Hf O O Hf Hf O O Hf Hf Hf O O O Hf O Hf O Hf Hf O O O O O Hf O O Hf O O O O O O O O O O Hf O O O O O Hf O O Hf O O O Hf O O Ba Ba O O O Ba O Yb Ba Ba Ba Yb O O O", "tags": "01111111100001010101110111110010001100111110011111000000000100001001011121112222112112211221212212122121211122121112112211112121121122212122222111111111111111111", "positions_angstrom": [[6.223, 4.49, 6.725], [6.156, 4.654, 9.809], [8.218, 2.565, 10.863], [2.448, 5.961, 11.255], [0.425, 7.505, 11.041], [4.177, 5.75, 14.432], [0.753, 5.066, 9.625], [1.281, 4.478, 15.465], [5.616, 5.226, 14.955], [4.187, 0.811, 6.075], [7.568, 8.087, 6.176], [6.368, 3.982, 8.253], [7.666, 4.291, 5.977], [4.128, 9.384, 11.179], [9.73, 7.758, 7.658], [3.573, 4.829, 11.581], [4.166, 2.169, 8.269], [7.202, 1.914, 13.604], [9.373, 4.705, 7.912], [7.4, 2.827, 14.906], [3.899, 7.235, 15.107], [3.89, 0.679, 16.171], [4.89, 8.663, 6.53], [10.446, 5.112, 12.12], [5.433, 0.329, 13.473], [6.688, 6.171, 10.372], [4.3, 0.286, 14.591], [8.387, 2.397, 12.52], [3.679, 10.112, 8.368], [10.27, 10.38, 7.385], [7.291, 10.286, 9.623], [9.988, 9.17, 8.399], [6.169, 7.696, 6.985], [6.127, 0.39, 8.55], [6.174, 7.712, 10.149], [0.843, 5.903, 11.064], [9.416, 6.224, 5.628], [9.2, 7.764, 6.123], [9.583, 3.054, 10.121], [10.48, 5.423, 15.095], [6.809, 9.131, 10.714], [2.748, 5.035, 14.974], [1.016, 9.027, 10.722], [8.571, 9.499, 9.076], [10.389, 3.931, 8.924], [4.63, 7.982, 10.523], [7.753, 1.119, 10.391], [7.09, 3.702, 10.731], [2.564, 9.088, 11.364], [7.023, 0.285, 14.006], [9.216, 4.729, 6.282], [3.746, 9.859, 6.748], [6.428, 7.874, 8.609], [5.076, 3.48, 6.12], [2.205, 9.547, 6.208], [0.645, 10.102, 6.052], [0.906, 2.618, 6.382], [0.977, 9.071, 9.019], [0.717, 1.18, 5.58], [4.626, 4.67, 10.295], [3.995, 2.358, 6.649], [5.842, 6.102, 6.687], [2.51, 2.918, 6.257], [4.596, 0.791, 9.031], [4.381, 0.415, 10.586], [0.59, 2.769, 8.002], [10.373, 3.712, 5.706], [0.33, 10.207, 11.527], [10.183, 8.895, 5.357], [4.426, 2.182, 16.408], [4.335, 5.616, 12.826], [2.778, 5.767, 19.161], [9.813, 4.669, 22.821], [4.75, 10.072, 17.031], [8.062, 4.798, 19.186], [4.493, 5.185, 17.319], [1.064, 0.534, 23.114], [6.312, 8.443, 24.211], [2.808, 3.196, 24.213], [6.312, 9.917, 22.822], [4.387, 3.211, 20.311], [9.804, 2.073, 20.448], [6.312, 1.944, 22.628], [1.121, 8.426, 20.372], [3.329, 8.228, 18.524], [4.56, 1.9, 24.586], [1.062, 1.905, 24.586], [4.639, 0.75, 20.989], [6.262, 2.179, 20.445], [9.812, 3.198, 24.213], [2.814, 9.919, 22.828], [9.804, 7.51, 20.456], [6.309, 3.195, 24.213], [8.072, 8.637, 20.927], [1.062, 7.153, 24.587], [9.815, 8.447, 24.215], [4.656, 9.976, 19.096], [2.813, 1.947, 22.628], [4.556, 8.599, 20.704], [4.562, 0.533, 23.113], [4.56, 5.781, 23.106], [8.027, 10.008, 19.407], [6.315, 7.193, 22.624], [4.633, 6.068, 20.965], [8.058, 1.9, 24.584], [9.776, 6.535, 16.666], [6.394, 6.147, 19.041], [2.8, 1.8, 20.543], [8.063, 7.15, 24.58], [1.062, 5.786, 23.11], [6.349, 7.5, 20.564], [1.058, 4.347, 24.64], [7.988, 3.286, 20.631], [0.984, 0.826, 20.983], [1.366, 3.193, 20.25], [4.561, 4.341, 24.634], [0.935, 4.828, 19.268], [8.134, 6.064, 20.901], [9.818, 1.949, 22.63], [2.813, 8.445, 24.213], [0.923, 5.954, 20.962], [9.447, 0.927, 18.802], [6.424, 8.782, 18.904], [9.789, 3.58, 18.97], [8.06, 4.342, 24.636], [8.107, 0.806, 21.008], [9.815, 9.919, 22.826], [8.263, 4.942, 17.102], [9.31, 8.616, 18.697], [6.311, 4.666, 22.821], [2.855, 7.448, 20.457], [6.351, 3.593, 18.69], [4.564, 7.148, 24.58], [2.811, 7.196, 22.626], [9.823, 7.199, 22.627], [2.321, 0.279, 16.081], [8.061, 5.781, 23.109], [3.06, 0.718, 18.93], [2.809, 4.669, 22.825], [8.062, 0.531, 23.113], [4.564, 9.59, 24.638], [8.061, 9.591, 24.639], [1.064, 9.595, 24.643], [4.754, 4.906, 19.264], [2.962, 3.427, 11.948], [1.293, 4.797, 17.133], [0.921, 2.312, 12.408], [2.099, 8.996, 14.257], [4.889, 9.56, 12.608], [0.918, 2.999, 15.028], [9.854, 6.137, 18.852], [6.208, 7.71, 16.512], [5.711, 1.854, 12.867], [2.839, 6.633, 17.075], [1.041, 9.835, 18.131], [9.451, 2.537, 16.624], [8.377, 5.51, 13.527], [5.839, 3.693, 16.432], [1.007, 7.626, 16.528], [8.508, 7.382, 15.533], [6.368, 0.798, 19.016]]}, "structure_after_r2SCAN": {"cell_angstrom": [10.5, 10.5, 30.0], "elements": "Si Si Si O O Si O Si O O O O O Si O Si O Si O O O Si O O Si O O O O O Si Si Si O Si Si O Si O O O O Si O Si O O O O O Si Si O O O Si Si O O O Si O O Si O O O O O O O O O O Hf O Hf Hf Hf O O Hf O O O O O O Hf Hf O Hf Hf O O Hf Hf O O Hf Hf Hf O O O Hf O Hf O Hf Hf O O O O O Hf O O Hf O O O O O O O O O O Hf O O O O O Hf O O Hf O O O Hf O O Ba Ba O O O Ba O Yb Ba Ba Ba Yb O O O", "tags": "01111111100001010101110111110010001100111110011111000000000100001001011121112222112112211221212212122121211122121112112211112121121122212122222111111111111111111", "positions_angstrom": [[6.223, 4.49, 6.725], [6.143, 4.589, 9.824], [8.238, 2.531, 10.842], [2.568, 5.756, 11.436], [0.635, 7.395, 11.022], [4.583, 4.858, 14.542], [0.811, 5.007, 9.656], [1.72, 3.593, 15.649], [6.012, 4.216, 14.922], [4.187, 0.811, 6.075], [7.568, 8.087, 6.176], [6.368, 3.982, 8.253], [7.666, 4.291, 5.977], [4.092, 9.422, 11.148], [9.73, 7.758, 7.658], [3.612, 4.5, 11.617], [4.166, 2.169, 8.269], [7.546, 1.479, 13.595], [9.373, 4.705, 7.912], [8.0, 2.071, 15.008], [4.433, 6.297, 15.348], [4.705, -0.314, 16.424], [4.89, 8.663, 6.53], [10.55, 5.045, 12.186], [5.87, -0.19, 13.548], [6.547, 6.138, 10.355], [5.297, -0.795, 14.928], [8.476, 2.284, 12.479], [3.679, 10.112, 8.368], [10.27, 10.38, 7.385], [7.278, 10.255, 9.625], [9.988, 9.17, 8.399], [6.169, 7.696, 6.985], [6.127, 0.39, 8.55], [6.094, 7.69, 10.129], [0.967, 5.788, 11.118], [9.416, 6.224, 5.628], [9.2, 7.764, 6.123], [9.588, 3.032, 10.096], [10.939, 4.584, 15.372], [6.769, 9.094, 10.707], [3.192, 4.145, 15.148], [1.007, 8.964, 10.712], [8.571, 9.499, 9.076], [10.389, 3.931, 8.924], [4.541, 8.016, 10.45], [7.728, 1.095, 10.388], [7.118, 3.673, 10.742], [2.523, 9.23, 11.396], [7.541, -0.195, 13.54], [9.216, 4.729, 6.282], [3.746, 9.859, 6.748], [6.428, 7.874, 8.609], [5.076, 3.48, 6.12], [2.205, 9.547, 6.208], [0.645, 10.102, 6.052], [0.906, 2.618, 6.382], [0.977, 9.071, 9.019], [0.717, 1.18, 5.58], [4.621, 4.454, 10.299], [3.995, 2.358, 6.649], [5.842, 6.102, 6.687], [2.51, 2.918, 6.257], [4.596, 0.791, 9.031], [4.407, 0.442, 10.591], [0.59, 2.769, 8.002], [10.373, 3.712, 5.706], [0.127, 10.089, 11.383], [10.183, 8.895, 5.357], [5.225, 1.198, 16.63], [4.486, 5.014, 12.938], [3.37, 4.719, 19.338], [10.432, 3.649, 22.994], [5.456, 9.066, 17.344], [8.64, 3.768, 19.386], [5.141, 4.273, 17.485], [1.683, -0.486, 23.287], [6.932, 7.422, 24.384], [3.428, 2.176, 24.386], [6.932, 8.896, 22.994], [4.978, 2.189, 20.474], [10.416, 1.036, 20.617], [6.931, 0.924, 22.801], [1.736, 7.365, 20.52], [3.978, 7.185, 18.736], [5.18, 0.879, 24.759], [1.682, 0.884, 24.759], [5.256, -0.262, 21.181], [6.862, 1.169, 20.629], [10.432, 2.178, 24.386], [3.433, 8.899, 23.0], [10.428, 6.461, 20.646], [6.929, 2.174, 24.386], [8.727, 7.6, 21.104], [1.682, 6.132, 24.76], [10.435, 7.427, 24.388], [5.286, 8.959, 19.376], [3.432, 0.926, 22.8], [5.168, 7.562, 20.94], [5.181, -0.488, 23.286], [5.179, 4.76, 23.279], [8.668, 8.972, 19.597], [6.935, 6.172, 22.797], [5.228, 5.03, 21.144], [8.678, 0.879, 24.757], [10.306, 5.732, 16.991], [6.984, 5.128, 19.266], [3.409, 0.791, 20.732], [8.683, 6.129, 24.753], [1.681, 4.765, 23.283], [6.973, 6.475, 20.773], [1.678, 3.326, 24.812], [8.59, 2.245, 20.804], [1.601, -0.192, 21.161], [1.973, 2.144, 20.362], [5.18, 3.32, 24.807], [1.521, 3.793, 19.436], [8.745, 5.03, 21.09], [10.438, 0.928, 22.802], [3.432, 7.424, 24.386], [1.513, 4.903, 21.137], [10.068, -0.11, 18.972], [7.042, 7.768, 19.165], [10.367, 2.556, 19.146], [8.68, 3.322, 24.808], [8.765, -0.235, 21.192], [10.434, 8.899, 22.999], [8.718, 3.98, 17.298], [9.913, 7.533, 18.821], [6.931, 3.646, 22.994], [3.481, 6.401, 20.638], [6.935, 2.588, 18.893], [5.183, 6.127, 24.752], [3.43, 6.176, 22.799], [10.442, 6.178, 22.8], [3.131, -0.681, 16.241], [8.68, 4.761, 23.281], [3.697, -0.315, 19.146], [3.428, 3.648, 22.997], [8.681, -0.49, 23.286], [5.184, 8.569, 24.811], [8.68, 8.571, 24.812], [1.684, 8.574, 24.816], [5.345, 3.891, 19.439], [2.895, 3.113, 11.805], [1.852, 3.794, 17.32], [0.97, 1.842, 12.386], [2.922, 8.152, 14.392], [4.874, 9.453, 12.574], [1.322, 2.147, 15.116], [10.431, 5.087, 19.053], [6.686, 6.7, 16.849], [5.893, 1.464, 13.305], [3.392, 5.628, 17.272], [1.701, 8.858, 18.309], [9.959, 1.565, 16.783], [8.772, 4.945, 13.871], [6.485, 2.854, 16.572], [1.574, 6.669, 16.811], [9.014, 6.599, 15.9], [7.013, -0.235, 19.254]]}, "run_times": ["melt and quench of 2 cells with the learned potential PET-MAD, 64 runs (161 atoms): 2,278 to 5,481 s each on 4 vCPUs (AMD EPYC, Intel Xeon).", "r²SCAN relaxation in VASP, 127 runs (161 atoms): 1,347 to 9,140 s each on 16 vCPUs (AMD EPYC, Intel Xeon).", "HSE06 single point in VASP, 4 runs (161 atoms): 1,898 to 2,344 s each on 16 vCPUs (AMD EPYC)."]}